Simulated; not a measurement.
{"formula": "GeSe0.875Te0.125", "space_group": "Pnma", "property": "random alloy", "of": {"alloy": "GeSe1-xTex", "x": 0.125}, "method": {"name": "r²SCAN+rVV10 on a special quasirandom cell of 96 atoms, at 0 K and without the entropy of mixing; the gap is HSE06's without spin–orbit coupling, self-consistent on one k-point, plus what a dense mesh adds in the end members, and with degenerate band edges averaged", "program": "The DFT code, and icet 4.0 for the arrangement", "known_error": "In our tests on 150 semiconductors to which it gave 1 to 4 eV, HSE06 missed the measured gap by 0.3 eV on average, and was up to about 1 eV too narrow in ionic ones."}, "notes": ["A point with no name holds a band edge of an end member, and in the alloy may lie on a valley's slope.", "The distances are means over each shared site's 3 nearest atoms.", "The formation energy is relative to diamond Ge, trigonal Te and trigonal Se.", "Coordinates of k are in the reciprocal axes of the conventional cell."], "caution": "Some of these results are doubtful; see the notes after them.", "structure": {"cell": {"a": 11.08, "b": 3.833, "c": 4.585}, "sites": [["Ge", "4c", 0.125, 0.25, 0.1132], [{"Se": 0.875, "Te": 0.125}, "4c", 0.3521, 0.25, 0.9874]], "relaxed_in": "r²SCAN+rVV10", "starting_structure": "one between the relaxed GeSe and GeTe, both begun in the structure of GeSe, which is a measured one from the Crystallography Open Database"}, "values": {"band_gap_eV": 1.25, "band_gap_with_spin_orbit_eV": 1.22, "gap_type": null, "valence_top_at": "Γ", "conduction_bottom_at": "Γ", "gaps_to_the_conduction_edge_at_other_points_eV": {"near k = (0, 0.38, 0)": 1.4, "near k = (0, 0.31, 0.23)": 1.44, "zone-boundary point k = (0, 0.5, 0)": 1.59, "near k = (0, 0, 0.47)": 1.7, "near k = (0, 0, 0.32)": 1.8}, "bowing_at_this_x_eV": null, "end_members_gaps_in_this_structure_eV": {"GeSe": 1.36}, "mixing_energy_meV_per_atom": 7.8, "interaction_parameter_eV_per_shared_site": 0.142, "formation_energy_eV_per_atom": -0.182, "density_g_per_cm3": 5.38, "volume_Å3_per_atom": 24.34, "volume_above_vegards_law_percent": 1.2, "mean_nearest_neighbour_distances_Å": {"Ge–Se": 2.56, "Ge–Te": 2.74}}, "ground_state": {"method": "r²SCAN+rVV10", "program": "dft", "energy_above_hull_meV_per_atom": 38}, "notes_on_the_results": {"notes": ["The direct and indirect gaps are too close to tell which is the smaller.", "The gap with spin–orbit coupling is HSE06's, less the 0.03 eV that the coupling takes from r²SCAN+rVV10's gap in this cell.", "The bowing has no value, since the end members' structures differ too much. Taken as they stand, the gaps would give 4.44 eV.", "That figure is of the gap at Γ, which is 1.36 eV in GeSe and 4.36 in GeTe.", "In the form that it relaxes to, GeTe has a gap of 0.60 eV.", "GeTe keeps this space group, but differs much from GeSe in its atoms' places or its cell's shape, and the mixing energy and Vegard's law are taken from that form.", "Among measured and predicted phases the hull is of GeSe (R-3m) and GeTe (R-3m), and lies 30 meV per atom below those end members.", "The structure is the supercell's average, in GeSe's symmetry, and the atoms lie up to 0.18 Å from its sites. A learned potential took the relaxation's first steps, and DFT finished it.", "The GeSe on the hull lies 29 meV per atom below a measured form, which is in space group Pnma (COD 1528768)."]}, "run_times": {"this_property": ["r²SCAN+rVV10 single point (8 atoms, 50 k-points, spin-polarised): 8 s on 4 vCPUs (AMD EPYC 9R45).", "r²SCAN+rVV10 relaxation, 2 runs (8 atoms, 9 steps): 18 s (50 k-points) and 29 s (210 k-points) on 4 vCPUs.", "r²SCAN+rVV10 single point with band energies, 2 runs (8 atoms, 60 k-points): 6 s (bands at 11 k-points) and 15 s (bands at 84 k-points) on 4 vCPUs (Intel Xeon).", "The learned potential PET-MAD, first guess at the structure, which DFT may not use (8 atoms): 18 s on 4 vCPUs (AMD EPYC).", "r²SCAN+rVV10 single point, 4 runs (8 atoms): from 9 s (50 k-points, spin-polarised) to 13 s (96 k-points) on 4 vCPUs (AMD EPYC), summing to 43 s.", "r²SCAN+rVV10 relaxation, 5 runs: from 9 s (8 atoms, 100 k-points, 8 steps) to 5.2 min (96 atoms, 2×2×2 k-mesh, 7 steps) on 16 vCPUs (AMD EPYC), summing to 5.9 min.", "r²SCAN+rVV10 relaxation, 2 runs (8 atoms): 17 s (50 k-points, 8 steps) and 30 s (40 k-points, 15 steps) on 4 vCPUs (AMD EPYC).", "r²SCAN+rVV10 single point with band energies, 2 runs: 10 s (8 atoms, 120 k-points, bands at 132 k-points) and 85 s (96 atoms, 1 k-point, bands at 7 k-points) on 16 vCPUs (AMD EPYC).", "r²SCAN+rVV10 single point with band energies, 7 runs (8 atoms): from 7 s (12 k-points, bands at 8 k-points) to 11 s (120 k-points, bands at 50 k-points) on 4 vCPUs (AMD EPYC), summing to 64 s.", "The learned potential PET-MAD, relaxations of the shaken end members, with the choice of their supercell (96 atoms): 56 s on 4 vCPUs (AMD EPYC).", "HSE06 single point with band energies, 4 runs (8 atoms, bands at 8 k-points): from 24 s to 30 s (both of those: 12 k-points) on 16 vCPUs (AMD EPYC), summing to 1.7 min.", "icet and the learned potential PET-MAD, search for a special quasirandom structure, and its relaxation to start DFT from (96 atoms): 74 s on 4 vCPUs (AMD EPYC).", "r²SCAN+rVV10+SOC single point with band energies, 2 runs (8 atoms, 12 k-points, bands at 8 k-points): 14 to 15 s each on 4 vCPUs (AMD EPYC).", "r²SCAN+rVV10+SOC single point with band energies (96 atoms, 1 k-point, bands at 1 k-point): 2.1 min on 16 vCPUs (AMD EPYC).", "HSE06 single point with unfolded bands (96 atoms, 1 k-point, bands at 6 k-points): 98 min on 32 vCPUs (AMD EPYC).", "Together these used 56 vCPU-hours.", "Its runs, timed or not, include those on its pure end members."]}}